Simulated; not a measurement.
{"step": "CH3NH* → CH3N* + H*", "face": "W(110)", "about": "Part of a network of reactions for the thermal atomic layer deposition of W on itself. The slab was cut from the crystal at rev-vdW-DF2's lattice (a = 3.172 Å), and is 6.7 Å thick, with its lowest 50% of atoms held. In rev-vdW-DF2's tests of this slab with Cl, CO and an adatom, a finer k-mesh than the energies' moved an energy of adsorption by up to 0.04 eV (2.1%), a wider cell (where the site was the same) by 0.010 eV (0.5%), and more held layers by 0.02 eV (0.8%), where the percentages are of those energies' mean size.", "method": "Plane-wave PAW DFT in our DFT code. rev-vdW-DF2 made the structures and vibrations, from starts that learned potentials proposed, and r²SCAN+rVV10, optB88-vdW and RPBE are single points on those structures. optB88-vdW is close kin to rev-vdW-DF2, so their agreement shows little, and RPBE has no dispersion, so it binds large fragments too weakly. A star marks what is adsorbed. Each fragment is alone in its cell on a clean face, where a film that grows is crowded and rough. Energies are electronic, with no zero-point energy unless they say so. The slab is W64, with its lowest 32 atoms held, in a cell of 1.14 nm² by 22.5 Å, with a dipole correction. Its k-mesh is 3×3 for structures and 3×3 for energies, which are extrapolated from a Gaussian smearing of 0.2 eV. Each energy had a search for lower electronic states. rev-vdW-DF2's also tested for a magnet, and the other methods have spin only where it found one. Wavenumbers are with the slab held still, so by the reduced mass the stretch of a bond to one of its atoms is too low, by up to about half where that atom is much the lighter. Reactants and products are each at their lowest found, and apart, from runs that aren't among those timed here. Atoms count as bonded within 1.22 times the sum of their covalent radii plus 0.1 Å, and hollows of different stacking aren't told apart.", "search": "The learned potential PET-MAD began 18 scans and 40 guesses with the bonds half made, and refined the lowest, which it also tried at 24 other places. Another learned potential climbed from 32 copies of the lowest tops. DFT tried 2 of the lowest paths, and a lower one may exist. Moves between sites and conformers are taken to be faster than the step. One calculator jumped between all these structures, which is the likely cause of any warning on its trajectory's energy.", "known_errors": ["Against 15 barriers of small molecules on Ru, Rh, Ir and NiAl, derived from measurements (three are those of functionals that match molecular beams, one of them RPBE), the mean absolute error was 0.41 eV (46% of the mean size) in rev-vdW-DF2, 0.50 (55%) in r²SCAN+rVV10, 0.35 (39%) in optB88-vdW and 0.16 (18%) in RPBE. On average rev-vdW-DF2 put the 7 from the gas 0.56 eV (77%) too low, the 5 splittings on the surface 0.29 eV (31%) too low and the 3 recombinations 0.28 eV (22%) too high. In rev-vdW-DF2, 29 differences between them of over 0.2 eV (0.87 on average) were 58% off, and 86% had the right sign. So rev-vdW-DF2 missed our pass mark (0.2 eV and 25%, with differences under 50% off and 85% right in sign). RPBE met it. Trends between faces are barely tested. No measured case had a halogen, a precursor or a large ligand, or was on Mo or a silicide.", "A random 162 steps were searched again on PET-MAD alone, about three times as hard and from another seed. In rev-vdW-DF2 its top was over 0.1 eV lower (about 14% of a typical barrier) in 24, and that much higher in 11. Only 10 of the lower ones were converged saddles that lead to the products, and those were at most 0.5 eV lower.", "As a test of the program alone, VASP made r²SCAN+rVV10 single points on the same structures for 1099 steps of smaller fragments without spin. Its barriers differed from our DFT code's by a mean 0.004 eV (0.6% of their mean size), and by at most 0.03."], "outcome": "The top is a saddle that was converged on DFT's forces, with a negative curvature along its mode. DFT relaxations from its two sides gave the structures before and after it. Those could stop at 0.05 eV/Å, so either may be a shelf and no true minimum.", "top_above_the_reactants_eV": {"rev-vdW-DF2": 0.41, "r²SCAN+rVV10": 0.36, "optB88-vdW": 0.49, "RPBE": 0.45, "range": "0.13 eV, 30% of their mean size (0.13 eV without RPBE)"}, "reaction_energy_eV": {"rev-vdW-DF2": -1.1, "r²SCAN+rVV10": -1.27, "optB88-vdW": -1.06, "RPBE": -1.04, "range": "0.23 eV, 21% of their mean size (0.21 eV without RPBE)", "signs": "agree"}, "rates": {"about": "By transition-state theory, at kT/h over the highest in free energy of the top and the two sides, with no tunnelling, diffusion or count of equivalent paths. Where two fragments meet, a constant is per site, and is to be multiplied by both coverages. The adsorbate's atoms vibrate harmonically on a rigid slab, with imaginary modes and those under 50 cm⁻¹ raised to that, which understates the entropy of what is loosely bound.", "°C": [200, 300, 400], "forward": {"rev-vdW-DF2_zero_point_change_to_the_top_eV": -0.17, "rev-vdW-DF2_prefactor_over_the_top_at_300_°C_per_s": "1.4e+13", "log10_rate_constant_per_s": {"rev-vdW-DF2": [10.5, 11.0, 11.4], "r²SCAN+rVV10": [11.1, 11.5, 11.8], "optB88-vdW": [9.7, 10.4, 10.9], "RPBE": [10.1, 10.7, 11.1], "range": [1.4, 1.1, 0.9], "range_without_RPBE": [1.4, 1.1, 0.9]}}, "backward": {"rev-vdW-DF2_zero_point_change_to_the_top_eV": -0.03, "rev-vdW-DF2_prefactor_over_the_top_at_300_°C_per_s": "1.4e+13", "log10_rate_constant_per_s": {"rev-vdW-DF2": [-2.8, 0.0, 2.0], "r²SCAN+rVV10": [-4.0, -1.0, 1.1], "optB88-vdW": [-3.1, -0.2, 1.8], "RPBE": [-2.5, 0.2, 2.2], "range": [1.5, 1.2, 1.1], "range_without_RPBE": [1.2, 1.0, 0.9]}}}, "in_rev-vdW-DF2": {"apart": {"CH3NH*": "N to 2 W", "CH3N*": "N to 3 W", "H*": "H to 3 W"}, "along_the_path": {"before": {"eV_against_the_top_on_the_structures_mesh": -0.42, "parting_N5–H6_Å": 1.03, "bonded": "N to 2 W"}, "top": {"eV_against_the_top_on_the_structures_mesh": 0.0, "parting_N5–H6_Å": 1.19, "bonded": "N to 3 W; H to 2 W"}, "after": {"eV_against_the_top_on_the_structures_mesh": -1.48, "parting_N5–H6_Å": 2.79, "bonded": "N to 3 W; H to 3 W"}}, "at_the_top": {"bonds_to_the_slab_Å": {"N5–W(s)": [2.08, 2.3, 2.3], "H6–W(s)": [2.09, 2.1]}, "own_bonds_Å": {"C1–H2": 1.1, "C1–H3": 1.1, "C1–H4": 1.1, "C1–N5": 1.48, "N5–H6": 1.19}, "bader_charge_e": -0.72, "bader_charges_e": {"C1": 0.31, "H2": 0.03, "H3": 0.02, "H4": 0.03, "N5": -1.24, "H6": 0.13}, "work_function_eV": {"clean": 5.02, "with_it": 4.61}, "d_band_centre_of_the_bonded_atoms_when_clean_eV": 0.0, "largest_move_of_a_slab_atom_Å": 0.07, "wavenumbers_cm-1": "413i 63 132 189 249 338 646 679 1025 1085 1104 1385 1423 1433 1438 2922 2993 3006", "structure_Å": "C1 0.00 0.00 2.94; H2 -0.05 -1.06 3.22; H3 -0.79 0.55 3.47; H4 0.98 0.41 3.23; N5 -0.18 0.13 1.48; H6 -1.14 0.82 1.32; W(s) -1.75 -0.73 0.04; W(s) 1.05 -0.73 0.03; W(s) 0.11 1.91 0.04"}}, "run_times": ["a search for a fragment's poses with the learned potential PET-MAD (70 atoms): 90 s on 16 vCPUs (AMD EPYC).", "a search for a step's saddles with the learned potential PET-MAD (70 atoms): 742 s on 16 vCPUs (AMD EPYC).", "rev-vdW-DF2 search for a saddle and its ends in our DFT code, with the learned potential PET-MAD choosing the steps (70 atoms): 2,056 s on 16 vCPUs (AMD EPYC).", "rev-vdW-DF2 relaxation of a slab in our DFT code (64 atoms): 78 s on 16 vCPUs (Intel Xeon).", "rev-vdW-DF2 single point on a slab in our DFT code, with a search for lower electronic states, 3 runs (64 to 70 atoms): 35 to 507 s each on 16 vCPUs (AMD EPYC, Intel Xeon).", "r²SCAN+rVV10 single point on a slab in our DFT code, with a search for lower electronic states, 2 runs (64 to 70 atoms): 144 to 196 s each on 16 vCPUs (AMD EPYC, Intel Xeon).", "optB88-vdW single point on a slab in our DFT code, with a search for lower electronic states, 2 runs (64 to 70 atoms): 75 to 239 s each on 16 vCPUs (AMD EPYC, Intel Xeon).", "RPBE single point on a slab in our DFT code, with a search for lower electronic states, 2 runs (64 to 70 atoms): 36 s each on 16 vCPUs (AMD EPYC).", "searches for saddles and their ends with a learned potential, and not DFT (70 atoms): 6 s on one shared H100.", "rev-vdW-DF2 force constants of an adsorbate by finite differences in our DFT code (70 atoms): 825 s on 16 vCPUs (AMD EPYC)."]}